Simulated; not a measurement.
{"series": "Ions by the loss of F from ReFₙ, in the gas", "what_changes": "the number of F ligands, n", "about": "These values are gathered from the members' own records, and the series may have further members that aren't given here. A pair of members is compared in the methods that have both. The methods disagree on it if two put it in opposite orders, each by more than any stated margin, and it's otherwise too close to tell if one is within that margin. Signs are counted likewise. A percentage is null where the mean size is within the margin. Agreement between methods doesn't show that they're right.", "quantities": [{"quantity": "the threshold at 0 K of dissociative attachment, with the electron on what is lost, in eV", "methods_and_checks": ["A threshold is the least energy that an electron has to bring for the parts at rest, with no barrier or resonance calculated, and a negative one means that the step gives out energy. Single points in PySCF, in a triple-zeta basis with diffuse functions (quadruple zeta for CCSD(T)), on ωB97X-D3(BJ) structures, with a shared spin–orbit shift and, unless the value is vertical, zero-point energy. A member may never have been made. Each ion has the lowest form that any start reached. Other isomers weren't searched for, and may lie lower. Thresholds of attachment aren't checked against measurements."], "members": [{"member": "e⁻ + ReF → Re + F⁻", "note": "The methods disagree on the spin of ReF: the septet is lower in r²SCAN-D4, by up to 0.07 eV. The relaxed ReF is taken as the quintet in every method. The spin–orbit shift, which is only rough for a transition metal's ions, is 0.34 eV for this value.", "ωB97M-V": 1.15, "PBE0-D3(BJ)": 1.25, "r²SCAN-D4": 1.45, "B2GP-PLYP-D3(BJ)": 1.06, "CCSD(T)": 0.96}, {"member": "e⁻ + ReF2 → ReF + F⁻", "note": "The methods disagree on the spin of ReF: the septet is lower in r²SCAN-D4, by up to 0.07 eV. The relaxed ReF is taken as the quintet in every method.", "ωB97M-V": 1.78, "PBE0-D3(BJ)": 2.23, "r²SCAN-D4": 2.39, "B2GP-PLYP-D3(BJ)": 1.94, "CCSD(T)": 1.99}, {"member": "e⁻ + ReF3 → ReF2 + F⁻", "ωB97M-V": 1.49, "PBE0-D3(BJ)": 1.31, "r²SCAN-D4": 1.61, "B2GP-PLYP-D3(BJ)": 1.35, "CCSD(T)": 1.15}, {"member": "e⁻ + ReF4 → ReF3 + F⁻", "ωB97M-V": 1.23, "PBE0-D3(BJ)": 1.45, "r²SCAN-D4": 1.59, "B2GP-PLYP-D3(BJ)": 1.24, "CCSD(T)": 1.26}, {"member": "e⁻ + ReF5 → ReF4 + F⁻", "ωB97M-V": 0.71, "PBE0-D3(BJ)": 0.76, "r²SCAN-D4": 0.97, "B2GP-PLYP-D3(BJ)": 0.71, "CCSD(T)": 0.63}, {"member": "e⁻ + ReF6 → ReF5 + F⁻", "ωB97M-V": 0.5, "PBE0-D3(BJ)": 0.69, "r²SCAN-D4": 1.17, "B2GP-PLYP-D3(BJ)": 0.61, "CCSD(T)": 0.53}], "agreement": {"margin": 0.05, "all methods": {"on_each_member's_sign": {"agree": 6, "disagree": 0}, "on_each_pair's_order": {"agree": 13, "disagree": 2}}, "PBE0-D3(BJ) against ωB97M-V": {"on_each_member's_sign": {"agree": 6, "disagree": 0}, "on_each_pair's_order": {"agree": 14, "disagree": 1}, "mean_difference": 0.138, "mean_absolute_difference_as_percent_of_the_mean_size": 17.3, "mean_absolute_difference_in_changes_between_members_as_percent_of_their_mean_size": 42.5}, "r²SCAN-D4 against ωB97M-V": {"on_each_member's_sign": {"agree": 6, "disagree": 0}, "on_each_pair's_order": {"agree": 13, "disagree": 1, "too_close_to_tell": 1}, "mean_difference": 0.387, "mean_absolute_difference_as_percent_of_the_mean_size": 33.8, "mean_absolute_difference_in_changes_between_members_as_percent_of_their_mean_size": 43.8}, "B2GP-PLYP-D3(BJ) against ωB97M-V": {"on_each_member's_sign": {"agree": 6, "disagree": 0}, "on_each_pair's_order": {"agree": 15, "disagree": 0}, "mean_difference": 0.00833, "mean_absolute_difference_as_percent_of_the_mean_size": 7.4, "mean_absolute_difference_in_changes_between_members_as_percent_of_their_mean_size": 23.9}, "CCSD(T) against ωB97M-V": {"on_each_member's_sign": {"agree": 6, "disagree": 0}, "on_each_pair's_order": {"agree": 14, "disagree": 1}, "mean_difference": -0.0567, "mean_absolute_difference_as_percent_of_the_mean_size": 12.8, "mean_absolute_difference_in_changes_between_members_as_percent_of_their_mean_size": 39.9}}}, {"quantity": "the threshold at 0 K of dissociative ionisation, in eV", "methods_and_checks": ["A threshold is the least energy that an electron has to bring for the parts at rest, with no barrier or resonance calculated, and a negative one means that the step gives out energy. Single points in PySCF, in a triple-zeta basis with diffuse functions (quadruple zeta for CCSD(T)), on ωB97X-D3(BJ) structures, with a shared spin–orbit shift and, unless the value is vertical, zero-point energy. A member may never have been made. Each ion has the lowest form that any start reached. Other isomers weren't searched for, and may lie lower. The check that follows covers only the members that are marked as within it. On 16 measured thresholds of dissociative ionisation (of halomethanes, three hydrides and three carbonyls), ωB97M-V is off by a mean of 0.25 eV (2.1%), which passes the limit of 3% that was set beforehand, as do its trends."], "members": [{"member": "e⁻ + ReF → Re⁺ + F + 2 e⁻", "note": "The methods disagree on the spin of ReF: the septet is lower in r²SCAN-D4, by up to 0.07 eV. The relaxed ReF is taken as the quintet in every method. ωB97M-V is 0.42 eV from CCSD(T) for this value, so the main value is unsure. Its own record has more doubts.", "ωB97M-V": 12.45, "PBE0-D3(BJ)": 11.97, "r²SCAN-D4": 12.09, "B2GP-PLYP-D3(BJ)": 12.26, "CCSD(T)": 12.02}, {"member": "e⁻ + ReF2 → ReF⁺ + F + 2 e⁻", "ωB97M-V": 13.55, "PBE0-D3(BJ)": 13.51, "r²SCAN-D4": 13.64, "B2GP-PLYP-D3(BJ)": 13.57, "CCSD(T)": 13.57}, {"member": "e⁻ + ReF3 → ReF2⁺ + F + 2 e⁻", "ωB97M-V": 13.91, "PBE0-D3(BJ)": 13.64, "r²SCAN-D4": 13.86, "B2GP-PLYP-D3(BJ)": 13.83, "CCSD(T)": 13.75}, {"member": "e⁻ + ReF4 → ReF3⁺ + F + 2 e⁻", "ωB97M-V": 13.58, "PBE0-D3(BJ)": 13.48, "r²SCAN-D4": 13.65, "B2GP-PLYP-D3(BJ)": 13.53, "CCSD(T)": 13.56}, {"member": "e⁻ + ReF5 → ReF4⁺ + F + 2 e⁻", "ωB97M-V": 13.86, "PBE0-D3(BJ)": 13.72, "r²SCAN-D4": 13.81, "B2GP-PLYP-D3(BJ)": 13.8, "CCSD(T)": 13.88}, {"member": "e⁻ + ReF6 → ReF5⁺ + F + 2 e⁻", "ωB97M-V": 14.27, "PBE0-D3(BJ)": 14.15, "r²SCAN-D4": 14.33, "B2GP-PLYP-D3(BJ)": 14.19, "CCSD(T)": 14.27}], "agreement": {"margin": 0.05, "all methods": {"on_each_member's_sign": {"agree": 6, "disagree": 0}, "on_each_pair's_order": {"agree": 13, "disagree": 0, "too_close_to_tell": 2}}, "PBE0-D3(BJ) against ωB97M-V": {"on_each_member's_sign": {"agree": 6, "disagree": 0}, "on_each_pair's_order": {"agree": 13, "disagree": 0, "too_close_to_tell": 2}, "mean_difference": -0.192, "mean_absolute_difference_as_percent_of_the_mean_size": 1.4, "mean_absolute_difference_in_changes_between_members_as_percent_of_their_mean_size": 26.1}, "r²SCAN-D4 against ωB97M-V": {"on_each_member's_sign": {"agree": 6, "disagree": 0}, "on_each_pair's_order": {"agree": 13, "disagree": 0, "too_close_to_tell": 2}, "mean_difference": -0.04, "mean_absolute_difference_as_percent_of_the_mean_size": 0.8, "mean_absolute_difference_in_changes_between_members_as_percent_of_their_mean_size": 26.0}, "B2GP-PLYP-D3(BJ) against ωB97M-V": {"on_each_member's_sign": {"agree": 6, "disagree": 0}, "on_each_pair's_order": {"agree": 13, "disagree": 0, "too_close_to_tell": 2}, "mean_difference": -0.0733, "mean_absolute_difference_as_percent_of_the_mean_size": 0.6, "mean_absolute_difference_in_changes_between_members_as_percent_of_their_mean_size": 11.1}, "CCSD(T) against ωB97M-V": {"on_each_member's_sign": {"agree": 6, "disagree": 0}, "on_each_pair's_order": {"agree": 13, "disagree": 0, "too_close_to_tell": 2}, "mean_difference": -0.095, "mean_absolute_difference_as_percent_of_the_mean_size": 0.8, "mean_absolute_difference_in_changes_between_members_as_percent_of_their_mean_size": 26.9}}}, {"quantity": "the threshold at 0 K of dissociative attachment, with the electron on what remains, in eV", "methods_and_checks": ["A threshold is the least energy that an electron has to bring for the parts at rest, with no barrier or resonance calculated, and a negative one means that the step gives out energy. Single points in PySCF, in a triple-zeta basis with diffuse functions (quadruple zeta for CCSD(T)), on ωB97X-D3(BJ) structures, with a shared spin–orbit shift and, unless the value is vertical, zero-point energy. A member may never have been made. Each ion has the lowest form that any start reached. Other isomers weren't searched for, and may lie lower. Thresholds of attachment aren't checked against measurements."], "members": [{"member": "e⁻ + ReF2 → ReF⁻ + F", "ωB97M-V": 3.96, "PBE0-D3(BJ)": 4.26, "r²SCAN-D4": 4.45, "B2GP-PLYP-D3(BJ)": 4.13, "CCSD(T)": 4.01}, {"member": "e⁻ + ReF3 → ReF2⁻ + F", "ωB97M-V": 2.73, "PBE0-D3(BJ)": 2.81, "r²SCAN-D4": 3.27, "B2GP-PLYP-D3(BJ)": 2.75, "CCSD(T)": 2.57}, {"member": "e⁻ + ReF4 → ReF3⁻ + F", "ωB97M-V": 2.68, "PBE0-D3(BJ)": 2.84, "r²SCAN-D4": 3.13, "B2GP-PLYP-D3(BJ)": 2.71, "CCSD(T)": 2.64}, {"member": "e⁻ + ReF5 → ReF4⁻ + F", "note": "The methods disagree on the spin of ReF4⁻: the quintet is lower in PBE0-D3(BJ) and B2GP-PLYP-D3(BJ), by up to 0.10 eV. The relaxed ReF4⁻ is taken as the triplet in every method.", "ωB97M-V": 0.91, "PBE0-D3(BJ)": 1.09, "r²SCAN-D4": 1.4, "B2GP-PLYP-D3(BJ)": 0.98, "CCSD(T)": 0.84}, {"member": "e⁻ + ReF6 → ReF5⁻ + F", "note": "CCSD(T) is unsure, since its triples move it by 0.82 eV for this value.", "ωB97M-V": 0.47, "PBE0-D3(BJ)": 0.71, "r²SCAN-D4": 1.44, "B2GP-PLYP-D3(BJ)": 0.69, "CCSD(T)": 0.44}], "agreement": {"margin": 0.05, "all methods": {"on_each_member's_sign": {"agree": 5, "disagree": 0}, "on_each_pair's_order": {"agree": 8, "disagree": 1, "too_close_to_tell": 1}}, "PBE0-D3(BJ) against ωB97M-V": {"on_each_member's_sign": {"agree": 5, "disagree": 0}, "on_each_pair's_order": {"agree": 9, "disagree": 0, "too_close_to_tell": 1}, "mean_difference": 0.192, "mean_absolute_difference_as_percent_of_the_mean_size": 8.9, "mean_absolute_difference_in_changes_between_members_as_percent_of_their_mean_size": 5.9}, "r²SCAN-D4 against ωB97M-V": {"on_each_member's_sign": {"agree": 5, "disagree": 0}, "on_each_pair's_order": {"agree": 8, "disagree": 0, "too_close_to_tell": 2}, "mean_difference": 0.588, "mean_absolute_difference_as_percent_of_the_mean_size": 27.3, "mean_absolute_difference_in_changes_between_members_as_percent_of_their_mean_size": 12.4}, "B2GP-PLYP-D3(BJ) against ωB97M-V": {"on_each_member's_sign": {"agree": 5, "disagree": 0}, "on_each_pair's_order": {"agree": 9, "disagree": 0, "too_close_to_tell": 1}, "mean_difference": 0.102, "mean_absolute_difference_as_percent_of_the_mean_size": 4.7, "mean_absolute_difference_in_changes_between_members_as_percent_of_their_mean_size": 6.1}, "CCSD(T) against ωB97M-V": {"on_each_member's_sign": {"agree": 5, "disagree": 0}, "on_each_pair's_order": {"agree": 9, "disagree": 0, "too_close_to_tell": 1}, "mean_difference": -0.05, "mean_absolute_difference_as_percent_of_the_mean_size": 3.3, "mean_absolute_difference_in_changes_between_members_as_percent_of_their_mean_size": 5.2}}}]}